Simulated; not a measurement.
{"material": "amorphous Si₀.₈Sc₀.₂O₁.₆₃N₀.₁₈ on monolayer WSe₂", "family": "amorphous insulators on monolayer channels", "design": {"channel": "WSe2", "host": "Si", "guest": "Sc", "share": 0.2, "nitrogen": 0.1}, "what": "one periodic stack of amorphous Si₀.₈Sc₀.₂O₁.₆₃N₀.₁₈ and monolayer WSe₂, with two interfaces", "formula": "Sc10W12H8N10O84Se24Si40", "method": "A stack is periodic, with one perfect trigonal prismatic sheet of 12 formula units between the two faces of a film of the insulator. The film was melted and quenched alone by the learned potential PET-MAD, with every mass set to 25 u, and four hydrogens on each face, which extra anions balance (two H₂O in an oxide). Restraints kept it within 21 Å, the anions apart, and each hydrogen on an anion near its face. That potential, with D3's dispersion, laid the sheet on the film and set the stack's height. Then r²SCAN+rVV10 relaxed its atoms for up to about eight steps at Γ, and r²SCAN at one other k-point lined up the sheet and the film's middle by the potentials at their atoms. The insulator's edges are medians over 6 cells of the glass alone, which PET-MAD quenched and r²SCAN relaxed. They are from PBE0 with 1/ε∞ of exact exchange, in one snapshot of PET-MAD's zero-point and 300 K vibrations. The sheet is cut from the 2H crystal, as r²SCAN+rVV10 relaxes that. Its edges are the free sheet's in HSE06, each moved as spin–orbit coupling moves r²SCAN's. The code is our DFT code, but for the crystal, the spin–orbit shifts and the glass's ε∞, which are VASP's.", "check_against_measurements": {"summary": "This method failed its check, against 20 barriers for holes by photoemission on MoS₂ and WS₂ of one or more layers. A change of insulator was 1.31 eV off (root mean square), where 0.5 was allowed and predicting no change gives 1.28. The values were 1.0 eV off, and the worst, one each of TiO₂ and ZnO, 2.5 eV. Three changes of channel on silica were 0.95 eV off, against 0.57. Six conduction edges by internal photoemission were from 0.4 eV too low to 1.4 eV too high. These figures are from before hydrogen was tethered to the anions in the melt. The channel's gap, which the barrier for electrons subtracts, is unchecked, as are the density, the permittivity and the bonds.", "properties": {}}, "caveats": ["The barriers rest on the dipoles of the film's faces, which the potential and the assumed amount of hydrogen set, and the standard errors leave that out. The potential feels no long-range field, and nothing keeps a film unpolarised. So a stack's barriers are for the film's middle, between faces whose own can differ by 2 eV. An insulator that is grown on a sheet may meet it quite differently, and its screening of the sheet's gap isn't included.", "A stack has a gap if r²SCAN gives it over 0.3 eV at its one k-point. The others are averaged in, and the mean is unsound if they are the majority.", "By our own rule, a cell is partly crystallised if its cations' strongest Bragg peak is over half a perfect crystal's. Glassy ones have 0.15 to 0.4 of it, and some lie between.", "The hybrid's gaps of these glasses can miss those of real films by about 2 eV either way. Silica's is 9.9 eV against a measured 8.9 (Afanas'ev and Stesmans, 2000).", "The quick quench leaves defects in some films, such as molecules of water, or silicon with under four anions."], "against_photoemission": "This very pair wasn't compared. In the check's SiO₂ on multilayer WSe₂, the insulator's conduction edge over the channel's valence edge is 0.41 eV below one group's measured value. Nitrogen moves the valence edge, and this design may miss by another amount.", "this_stack": {"electron_barrier_ev": 2.529, "hole_barrier_ev": 3.125, "r2scan_gap_at_one_k_point_ev": 2.149}, "mean_of_all_stacks": {"electron_barrier_ev": 1.997, "hole_barrier_ev": 3.656, "percent_with_a_gap": 100.0}, "partly_crystallised": false, "strongest_bragg_peak_of_the_cations": 0.196, "closest_pair_across_without_hydrogen": {"atoms": "Se–Sc", "angstrom": 2.83}, "hydrogens_on_no_anion": 0, "quench_ps": 13.8, "structure_from_learned_potential": {"lattice_angstrom": [[11.424, 0.0, 0.0], [-5.712, 9.894, 0.0], [0.0, 0.0, 27.801]], "sites_fractional": [["W", 0.1345, 0.6553, 0.063], ["Se", 0.8046, 0.3254, 0.0044], ["Se", 0.8051, 0.324, 0.1243], ["W", 0.3036, 0.9944, 0.0632], ["Se", 0.9688, 0.6578, 0.0041], ["Se", 0.9726, 0.659, 0.1241], ["W", 0.1375, 0.159, 0.0645], ["Se", 0.8037, 0.8244, 0.0045], ["Se", 0.8047, 0.8257, 0.1244], ["W", 0.3041, 0.4918, 0.064], ["Se", 0.9712, 0.1582, 0.0043], ["Se", 0.9712, 0.1589, 0.1244], ["W", 0.4722, 0.825, 0.0633], ["Se", 0.1375, 0.4902, 0.0036], ["Se", 0.1376, 0.4922, 0.1238], ["W", 0.469, 0.3228, 0.0645], ["Se", 0.1362, 0.9929, 0.0045], ["Se", 0.138, 0.9922, 0.1241], ["W", 0.6372, 0.6599, 0.0647], ["Se", 0.3049, 0.325, 0.0043], ["Se", 0.3037, 0.3257, 0.1243], ["W", 0.8051, 0.9921, 0.0644], ["Se", 0.4717, 0.6581, 0.0041], ["Se", 0.4697, 0.6594, 0.1239], ["W", 0.6382, 0.1585, 0.064], ["Se", 0.3037, 0.8256, 0.0041], ["Se", 0.3007, 0.8241, 0.1205], ["W", 0.8064, 0.4913, 0.065], ["Se", 0.4719, 0.1594, 0.0037], ["Se", 0.4701, 0.1562, 0.1238], ["W", 0.9709, 0.8253, 0.0643], ["Se", 0.6387, 0.491, 0.0061], ["Se", 0.6365, 0.4908, 0.1234], ["W", 0.9713, 0.3249, 0.0641], ["Se", 0.6393, 0.9925, 0.0042], ["Se", 0.637, 0.9912, 0.1237], ["Sc", 0.0723, 0.9887, 0.8546], ["N", 0.9404, 0.1775, 0.305], ["N", 0.3878, 0.3669, 0.407], ["N", 0.2161, 0.0736, 0.427], ["O", 0.269, 0.519, 0.3827], ["Si", 0.3869, 0.8002, 0.5558], ["Si", 0.6901, 0.9805, 0.7044], ["O", 0.1948, 0.363, 0.6243], ["O", 0.8416, 0.3728, 0.7304], ["O", 0.1093, 0.2724, 0.706], ["Sc", 0.4084, 0.6538, 0.6897], ["O", 0.8057, 0.517, 0.2259], ["Si", 0.1231, 0.5106, 0.3935], ["O", 0.5039, 0.3151, 0.6505], ["O", 0.9785, 0.4519, 0.2931], ["Si", 0.3166, 0.8709, 0.6392], ["O", 0.3633, 0.0363, 0.7428], ["O", 0.6971, 0.2511, 0.6522], ["O", 0.5009, 0.5078, 0.3283], ["O", 0.6266, 0.2534, 0.233], ["Si", 0.4833, 0.3787, 0.3568], ["N", 0.187, 0.6894, 0.2642], ["Si", 0.7282, 0.6405, 0.5759], ["Si", 0.4944, 0.9359, 0.8483], ["O", 0.4294, 0.854, 0.218], ["N", 0.0052, 0.8234, 0.3876], ["O", 0.2192, 0.5337, 0.6884], ["O", 0.3527, 0.8914, 0.8203], ["O", 0.3072, 0.3182, 0.5522], ["O", 0.7056, 0.9432, 0.3931], ["O", 0.1248, 0.1826, 0.363], ["O", 0.7373, 0.5545, 0.8414], ["O", 0.9052, 0.8218, 0.8684], ["O", 0.1221, 0.531, 0.4516], ["O", 0.1262, 0.9613, 0.5264], ["Si", 0.5489, 0.2022, 0.6298], ["O", 0.3741, 0.9356, 0.5531], ["Si", 0.6551, 0.2412, 0.3677], ["Si", 0.5996, 0.7775, 0.7838], ["Sc", 0.4808, 0.339, 0.5371], ["O", 0.8829, 0.7222, 0.5539], ["O", 0.8589, 0.1416, 0.4937], ["O", 0.3447, 0.8252, 0.6942], ["O", 0.4759, 0.4621, 0.8241], ["Si", 0.9737, 0.822, 0.3311], ["N", 0.94, 0.9406, 0.3091], ["O", 0.0382, 0.1859, 0.5615], ["Si", 0.5959, 0.4835, 0.6657], ["Si", 0.3265, 0.1894, 0.2751], ["O", 0.4334, 0.8831, 0.3021], ["Si", 0.4418, 0.9881, 0.7085], ["O", 0.1927, 0.9694, 0.8994], ["O", 0.3713, 0.1337, 0.8256], ["Si", 0.8264, 0.2804, 0.6855], ["O", 0.1063, 0.1817, 0.851], ["Si", 0.3069, 0.991, 0.7972], ["O", 0.5265, 0.0914, 0.3532], ["O", 0.6227, 0.8874, 0.6544], ["O", 0.5683, 0.0996, 0.8561], ["Si", 0.1121, 0.3851, 0.67], ["Si", 0.1112, 0.957, 0.6512], ["Si", 0.8134, 0.7193, 0.8265], ["Si", 0.0657, 0.6169, 0.3034], ["O", 0.7004, 0.874, 0.7397], ["O", 0.3829, 0.127, 0.4999], ["O", 0.6985, 0.76, 0.5935], ["O", 0.6204, 0.5291, 0.5392], ["Sc", 0.7133, 0.0881, 0.4496], ["O", 0.682, 0.7396, 0.8213], ["O", 0.523, 0.6568, 0.4121], ["Si", 0.665, 0.8798, 0.5977], ["Si", 0.4158, 0.9308, 0.3555], ["Sc", 0.6165, 0.4504, 0.2256], ["O", 0.686, 0.0242, 0.2618], ["O", 0.3581, 0.2244, 0.3381], ["Si", 0.5342, 0.6327, 0.2909], ["Sc", 0.3058, 0.3006, 0.6757], ["Si", 0.2563, 0.2041, 0.391], ["O", 0.4068, 0.6462, 0.2728], ["O", 0.3241, 0.7505, 0.6096], ["O", 0.7139, 0.5588, 0.6257], ["O", 0.175, 0.8639, 0.6325], ["O", 0.2311, 0.4221, 0.8034], ["Si", 0.1759, 0.3262, 0.5669], ["Si", 0.3463, 0.7487, 0.2649], ["O", 0.1108, 0.6218, 0.3612], ["O", 0.4716, 0.5176, 0.663], ["O", 0.5403, 0.8342, 0.5602], ["O", 0.5513, 0.3246, 0.8816], ["Si", 0.5701, 0.7973, 0.3837], ["O", 0.5709, 0.8803, 0.8156], ["O", 0.1556, 0.4406, 0.5391], ["Si", 0.3795, 0.5129, 0.4177], ["O", 0.8953, 0.9447, 0.5247], ["O", 0.6128, 0.3591, 0.3599], ["Sc", 0.778, 0.9786, 0.3174], ["Si", 0.4835, 0.0839, 0.5304], ["O", 0.7045, 0.2392, 0.4204], ["O", 0.5799, 0.0111, 0.7302], ["O", 0.0022, 0.3625, 0.3773], ["Si", 0.2234, 0.5424, 0.4947], ["Si", 0.0081, 0.8786, 0.7583], ["O", 0.6572, 0.4967, 0.7173], ["O", 0.4508, 0.8366, 0.3899], ["Si", 0.1618, 0.9044, 0.405], ["N", 0.4459, 0.0377, 0.6501], ["N", 0.5448, 0.2129, 0.5695], ["Sc", 0.7676, 0.4762, 0.7645], ["O", 0.3562, 0.0703, 0.2637], ["O", 0.1702, 0.1535, 0.2726], ["Si", 0.5823, 0.4736, 0.8639], ["Si", 0.9791, 0.8869, 0.5534], ["O", 0.629, 0.3058, 0.7955], ["O", 0.1447, 0.9108, 0.7947], ["O", 0.0387, 0.8894, 0.7014], ["Si", 0.5354, 0.2182, 0.8384], ["O", 0.7806, 0.0303, 0.5831], ["O", 0.4284, 0.329, 0.2509], ["O", 0.4696, 0.8605, 0.9001], ["Si", 0.9296, 0.3139, 0.3242], ["O", 0.5707, 0.0506, 0.4944], ["Si", 0.2312, 0.0116, 0.4822], ["O", 0.2718, 0.9148, 0.3648], ["O", 0.8147, 0.1298, 0.6957], ["O", 0.2097, 0.872, 0.4572], ["Sc", 0.1354, 0.2374, 0.776], ["O", 0.7666, 0.2577, 0.3286], ["O", 0.0037, 0.9354, 0.6091], ["O", 0.6231, 0.6223, 0.2494], ["O", 0.9659, 0.357, 0.6534], ["O", 0.342, 0.3434, 0.746], ["O", 0.9725, 0.6985, 0.3008], ["O", 0.6102, 0.7689, 0.3282], ["O", 0.0135, 0.0173, 0.7782], ["N", 0.4633, 0.6385, 0.7592], ["O", 0.3038, 0.6959, 0.5142], ["O", 0.5714, 0.5556, 0.9102], ["N", 0.8893, 0.7223, 0.7746], ["Si", 0.3821, 0.4761, 0.7829], ["O", 0.3327, 0.5047, 0.4727], ["O", 0.2208, 0.1128, 0.6581], ["Si", 0.8926, 0.081, 0.5396], ["Sc", 0.5184, 0.0553, 0.2515], ["Si", 0.0482, 0.1169, 0.3112], ["H", 0.3757, 0.8297, 0.1886], ["H", 0.7697, 0.099, 0.2498], ["H", 0.7242, 0.3032, 0.236], ["H", 0.8733, 0.5998, 0.2407], ["H", 0.1531, 0.8787, 0.9117], ["H", 0.1616, 0.2632, 0.8689], ["H", 0.4238, 0.8851, 0.9236], ["H", 0.5704, 0.6366, 0.9012]]}, "structure_after_r2scan": {"lattice_angstrom": [[11.424, 0.0, 0.0], [-5.712, 9.894, 0.0], [0.0, 0.0, 27.801]], "sites_fractional": [["W", 0.0943, 0.6048, 0.0617], ["Se", 0.7642, 0.2746, 0.0028], ["Se", 0.7661, 0.2736, 0.123], ["W", 0.2637, 0.942, 0.0624], ["Se", 0.9283, 0.6064, 0.002], ["Se", 0.9326, 0.6079, 0.1232], ["W", 0.0969, 0.1075, 0.0633], ["Se", 0.7636, 0.7736, 0.0029], ["Se", 0.7649, 0.7747, 0.1234], ["W", 0.265, 0.4414, 0.0628], ["Se", 0.9311, 0.1068, 0.0026], ["Se", 0.9308, 0.1077, 0.1233], ["W", 0.4318, 0.7741, 0.0622], ["Se", 0.0976, 0.4392, 0.0022], ["Se", 0.0974, 0.4408, 0.1226], ["W", 0.4288, 0.2711, 0.0641], ["Se", 0.0958, 0.9408, 0.0031], ["Se", 0.0969, 0.9403, 0.1232], ["W", 0.5968, 0.6089, 0.0633], ["Se", 0.2651, 0.2735, 0.0032], ["Se", 0.2626, 0.2743, 0.1236], ["W", 0.7653, 0.9411, 0.063], ["Se", 0.4317, 0.6076, 0.0023], ["Se", 0.4298, 0.6086, 0.1233], ["W", 0.5977, 0.1077, 0.063], ["Se", 0.2634, 0.7741, 0.0025], ["Se", 0.2607, 0.7715, 0.1201], ["W", 0.7663, 0.4411, 0.0636], ["Se", 0.431, 0.1082, 0.0027], ["Se", 0.4301, 0.104, 0.1239], ["W", 0.9302, 0.7729, 0.063], ["Se", 0.5964, 0.4387, 0.0049], ["Se", 0.5973, 0.4412, 0.1228], ["W", 0.9312, 0.2734, 0.0626], ["Se", 0.5993, 0.942, 0.0027], ["Se", 0.5984, 0.9408, 0.1226], ["Sc", 0.1028, 0.9909, 0.8554], ["N", 0.9463, 0.1948, 0.3047], ["N", 0.3935, 0.3863, 0.4034], ["N", 0.2327, 0.0951, 0.4274], ["O", 0.268, 0.5325, 0.3838], ["Si", 0.3982, 0.8129, 0.5557], ["Si", 0.703, 0.991, 0.7061], ["O", 0.2106, 0.3753, 0.6271], ["O", 0.8583, 0.3767, 0.7344], ["O", 0.1288, 0.2865, 0.7092], ["Sc", 0.4321, 0.6693, 0.6924], ["O", 0.7961, 0.5263, 0.2286], ["Si", 0.1211, 0.519, 0.397], ["O", 0.5279, 0.3362, 0.6372], ["O", 0.9699, 0.4656, 0.2982], ["Si", 0.3328, 0.8872, 0.6393], ["O", 0.382, 0.0624, 0.7392], ["O", 0.717, 0.2688, 0.6544], ["O", 0.513, 0.5267, 0.3255], ["O", 0.618, 0.2645, 0.2275], ["Si", 0.4893, 0.3954, 0.3541], ["N", 0.1841, 0.7054, 0.2722], ["Si", 0.7495, 0.6608, 0.5783], ["Si", 0.5014, 0.9416, 0.8473], ["O", 0.4101, 0.8552, 0.2167], ["N", 0.0127, 0.849, 0.3902], ["O", 0.2429, 0.5472, 0.6909], ["O", 0.3801, 0.9052, 0.8088], ["O", 0.3177, 0.3265, 0.5544], ["O", 0.7033, 0.9623, 0.3905], ["O", 0.1278, 0.1926, 0.3641], ["O", 0.7544, 0.5592, 0.8392], ["O", 0.9323, 0.8249, 0.8665], ["O", 0.1232, 0.5345, 0.4555], ["O", 0.1414, 0.9829, 0.5262], ["Si", 0.5751, 0.2139, 0.6265], ["O", 0.3896, 0.9498, 0.5514], ["Si", 0.6575, 0.255, 0.3698], ["Si", 0.6165, 0.7873, 0.7875], ["Sc", 0.4989, 0.351, 0.5515], ["O", 0.9013, 0.7429, 0.5544], ["O", 0.8669, 0.1574, 0.4951], ["O", 0.3611, 0.8436, 0.6946], ["O", 0.4909, 0.4739, 0.8278], ["Si", 0.9702, 0.8382, 0.3346], ["N", 0.933, 0.9539, 0.3118], ["O", 0.0468, 0.2029, 0.5638], ["Si", 0.6156, 0.4954, 0.6637], ["Si", 0.3253, 0.1998, 0.2753], ["O", 0.442, 0.91, 0.2998], ["Si", 0.4607, 0.0071, 0.7076], ["O", 0.2142, 0.9449, 0.8975], ["O", 0.3788, 0.1345, 0.8267], ["Si", 0.8441, 0.2906, 0.6876], ["O", 0.141, 0.1863, 0.8538], ["Si", 0.3243, 0.0024, 0.7923], ["O", 0.5248, 0.1048, 0.362], ["O", 0.6339, 0.8969, 0.6562], ["O", 0.5794, 0.1054, 0.8559], ["Si", 0.1308, 0.3991, 0.6731], ["Si", 0.1293, 0.9771, 0.6509], ["Si", 0.8339, 0.7259, 0.8251], ["Si", 0.0595, 0.6302, 0.31], ["O", 0.7109, 0.8848, 0.7422], ["O", 0.3992, 0.1451, 0.502], ["O", 0.7159, 0.7784, 0.5944], ["O", 0.636, 0.5412, 0.5457], ["Sc", 0.7301, 0.1131, 0.4473], ["O", 0.7042, 0.7491, 0.8224], ["O", 0.5272, 0.6736, 0.4097], ["Si", 0.6766, 0.8935, 0.5988], ["Si", 0.4169, 0.9467, 0.3546], ["Sc", 0.6078, 0.4626, 0.2242], ["O", 0.6846, 0.0428, 0.2556], ["O", 0.3625, 0.2382, 0.337], ["Si", 0.5351, 0.6501, 0.2888], ["Sc", 0.322, 0.317, 0.6785], ["Si", 0.2643, 0.2215, 0.3903], ["O", 0.4034, 0.6618, 0.2753], ["O", 0.334, 0.7647, 0.6094], ["O", 0.7443, 0.5889, 0.6299], ["O", 0.1931, 0.884, 0.6324], ["O", 0.2456, 0.4307, 0.8061], ["Si", 0.1892, 0.3386, 0.5694], ["Si", 0.343, 0.7646, 0.2678], ["O", 0.101, 0.6302, 0.3677], ["O", 0.4908, 0.5292, 0.6643], ["O", 0.5512, 0.845, 0.5617], ["O", 0.5648, 0.3308, 0.882], ["Si", 0.5711, 0.8132, 0.381], ["O", 0.5908, 0.8858, 0.823], ["O", 0.1737, 0.4568, 0.5424], ["Si", 0.3843, 0.5295, 0.4167], ["O", 0.9084, 0.9636, 0.5256], ["O", 0.6174, 0.3726, 0.3573], ["Sc", 0.7744, 0.0034, 0.3143], ["Si", 0.5006, 0.095, 0.527], ["O", 0.7174, 0.2674, 0.4219], ["O", 0.5951, 0.0256, 0.7316], ["O", 0.0012, 0.3705, 0.3798], ["Si", 0.2331, 0.5536, 0.4964], ["Si", 0.0235, 0.8883, 0.7575], ["O", 0.6609, 0.4805, 0.7156], ["O", 0.4445, 0.8412, 0.3854], ["Si", 0.1709, 0.9241, 0.4056], ["N", 0.4675, 0.0533, 0.6486], ["N", 0.5785, 0.2208, 0.5666], ["Sc", 0.7775, 0.4779, 0.765], ["O", 0.3573, 0.0827, 0.2628], ["O", 0.1676, 0.1577, 0.274], ["Si", 0.6025, 0.4822, 0.8646], ["Si", 0.9955, 0.9082, 0.5535], ["O", 0.6344, 0.3092, 0.7953], ["O", 0.1624, 0.9145, 0.7911], ["O", 0.0537, 0.9093, 0.7006], ["Si", 0.5449, 0.2227, 0.8392], ["O", 0.7898, 0.0451, 0.5844], ["O", 0.4233, 0.3409, 0.251], ["O", 0.4421, 0.8638, 0.8981], ["Si", 0.9292, 0.3253, 0.3264], ["O", 0.5751, 0.0534, 0.488], ["Si", 0.2485, 0.0337, 0.4824], ["O", 0.2701, 0.9263, 0.3626], ["O", 0.8293, 0.1383, 0.6957], ["O", 0.2235, 0.8926, 0.457], ["Sc", 0.1535, 0.2458, 0.78], ["O", 0.7628, 0.2527, 0.3309], ["O", 0.0216, 0.9575, 0.6092], ["O", 0.6143, 0.6374, 0.2444], ["O", 0.9849, 0.3721, 0.6567], ["O", 0.3598, 0.3543, 0.7492], ["O", 0.9649, 0.7096, 0.3064], ["O", 0.6142, 0.7872, 0.3255], ["O", 0.0327, 0.0257, 0.7808], ["N", 0.4805, 0.6487, 0.7622], ["O", 0.3151, 0.7088, 0.5141], ["O", 0.6066, 0.5688, 0.9118], ["N", 0.9033, 0.7304, 0.7718], ["Si", 0.3975, 0.4863, 0.7861], ["O", 0.3415, 0.5185, 0.4723], ["O", 0.2423, 0.1323, 0.6577], ["Si", 0.9026, 0.098, 0.5408], ["Sc", 0.5114, 0.0648, 0.2424], ["Si", 0.048, 0.1279, 0.3128], ["H", 0.3488, 0.8192, 0.1893], ["H", 0.7633, 0.1116, 0.2389], ["H", 0.7159, 0.317, 0.2298], ["H", 0.8668, 0.6083, 0.2428], ["H", 0.1537, 0.8548, 0.9092], ["H", 0.1945, 0.2638, 0.8739], ["H", 0.3731, 0.8814, 0.9107], ["H", 0.6123, 0.6536, 0.9036]]}, "definitions": "The barrier for holes is the channel's valence edge less the insulator's, and that for electrons is the insulator's conduction edge less the channel's. By our own rule, the glass's valence edge passes over one filled level for every 20 anions, which in oxides usually puts it 0.2 to 0.7 eV under the highest, and with nitrogen can put it further. Its conduction edge passes over up to as many empty levels that are spread over fewer than ten atoms.", "run_times": ["r²SCAN and HSE06 on the channel in our DFT code, 2 runs (3 to 12 atoms): 24 to 45 s each on 16 vCPUs (AMD EPYC, Intel Xeon).", "melt, quench and vibrations of the glass with PET-MAD, 6 runs (115 atoms): 2,435 to 3,350 s each on 4 vCPUs (AMD EPYC).", "r²SCAN relaxation of the glass in our DFT code, 6 runs (115 atoms): 192 to 335 s each on 16 vCPUs (AMD EPYC, Intel Xeon).", "levels of the glass in our DFT code, once with HSE06 and twice with dielectric-dependent PBE0, 6 runs (115 atoms): 290 to 438 s each on 16 vCPUs (AMD EPYC, Intel Xeon).", "melt and quench of the film with PET-MAD, 16 runs (152 atoms): 2,594 to 3,321 s each on 4 vCPUs (AMD EPYC).", "relaxation of the sheet on the film with PET-MAD and D3, 16 runs (188 atoms): 354 to 867 s each on 4 vCPUs (AMD EPYC, Intel Xeon).", "r²SCAN+rVV10 relaxation of the stack in our DFT code, 16 runs (188 atoms): 85 to 270 s each on 16 vCPUs (AMD EPYC, Intel Xeon)."]}